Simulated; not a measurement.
{"formula": "Ba3NiTa2O9", "space_group": "P-3m1", "property": "magnetic ground state among collinear orders", "method": {"name": "r²SCAN+U (U = 2.4 eV on Ni)", "program": "dft", "known_error": "On oxides and halides with a U in our tests, it told rightly whether a magnet has a net moment or is an antiferromagnet in 158 of 184, missed measured ordered moments by 0.3 μB on average, and gave an order to 10 of 11 that really have none."}, "notes": ["The moments are spins alone, and a site's is that within a sphere whose radius is about 0.4 of its atom's shortest bond.", "A label such as O2 counts that element's sites, in the structure's order.", "The values with spin–orbit coupling rest on a further run, with no atom moved and the spins started along c. All the others leave it out.", "In our tests on oxides of divalent Mn or Ni, the gap in r²SCAN with a U was mostly too narrow, by up to 1.8 eV.", "With spin–orbit coupling a gap in r²SCAN+U is usually too narrow, so it needn't be nearer the real one than the gap without.", "The nearest spins form triangles, whose three spins can't all be opposed. So a non-collinear order, which this search leaves out, may be lower."], "caution": "Some of these results are doubtful; see the notes after them.", "structure": {"cell": {"a": 5.764, "c": 7.09}, "sites": [["Ba", "1a", 0, 0, 0], ["Ba", "2d", "1/3", "2/3", 0.3387], ["Ni", "1b", 0, 0, 0.5], ["Ta", "2d", "1/3", "2/3", 0.8233], ["O", "3e", 0.5, 0, 0], ["O", "6i", 0.1715, 0.8285, 0.6751]], "relaxed_in": "r²SCAN+U (U = 2.4 eV on Ni)", "starting_structure": "a measured one from the Crystallography Open Database"}, "values": {"magnetic_order": "antiferromagnetic", "kind_of_order_is_decided_in_this_method": true, "net_moment_μB_per_formula_unit": 0.0, "site_moments_μB": {"Ni": [1.74, -1.74], "O2": [0.03, -0.03]}, "with_spin_orbit": {"sizes_of_spin_moments_μB": {"Ni": 1.74}}, "without_it_on_the_same_k_points": {"sizes_of_spin_moments_μB": {"Ni": 1.74}}, "list_of_orders": [{"order": "the ground state's order (spins opposed in 2/3 of the Ni–Ni pairs at 5.76 Å and all at 7.09 Å)", "energy_meV_per_magnetic_atom": -0.7}, {"order": "spins opposed in none of the Ni–Ni pairs at 5.76 Å and all at 7.09 Å", "energy_meV_per_magnetic_atom": -0.6}, {"order": "spins opposed in 2/3 of the Ni–Ni pairs at 5.76 Å and none at 7.09 Å", "energy_meV_per_magnetic_atom": -0.5}, {"order": "parallel spins", "energy_meV_per_magnetic_atom": 0}]}, "measured": ["The measured magnetic order is antiferromagnetic, in a 120° pattern, at low temperature (Lee et al., Materials Research Bulletin, 2017).", "A real order can be non-collinear, or repeat over a longer distance than any of the few arrangements that are calculated."], "ground_state": {"method": "r²SCAN+U", "program": "dft", "energy_above_hull_meV_per_atom": 0}, "notes_on_the_results": {"notes": ["By their coarse meshes of k-points, the list's energies can be several meV off.", "The lowest orders that were compared lie within 1 meV per magnetic atom of each other, so in this method the crystal would order only below about 10 K, if at all, unless other pairs of spins couple more strongly.", "Spins are opposed in 2/3 of the Ni–Ni pairs at 5.76 Å and in all at 7.09 Å. The spins form alternating (011) layers, 4.1 Å apart.", "This is the lowest state found from five collinear starts. The list's distances and energies, per Ni, are from rougher runs with fewer k-points, on the structure relaxed from parallel spins. With the full k-points, and relaxed only where that promised a gain, this state lies 0.6 meV per Ni below parallel spins. Relaxing this order promised next to no gain, so its structure is the one to which the parallel start relaxed. The list leaves out the state without moments, which lies at +2753."]}}